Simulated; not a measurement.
{"formula": "SrGdAgS3", "space_group": "C2/m", "property": "orbital make-up of the electronic states", "method": {"name": "r²SCAN, with Löwdin's projections of the states", "program": "our DFT code", "known_error": "In our tests on 61 crystals, our DFT code and VASP agreed within 0.05 eV on a centre and 1 point on a share nine times in ten, but another choice of orbitals often changes a share by 10 to 60% of itself, and typically moves a centre by 0.1 eV, or by 0.3 for an early metal's d and 0.7 for a metal's p."}, "notes": ["Our DFT code projects the states on free atoms' orbitals, made orthogonal by Löwdin's method, and our own script averages over energy, so counts and shares are approximate.", "A shell's centre is the mean energy of the middle 80% of its filled states, over all its element's atoms, and its marks are the means around their 10% and 90% points. Its count includes its share of the bonds, so a formally empty shell has one too.", "r²SCAN puts Gd's filled 4f states about 3 eV too high, and its empty ones too low.", "Energies are from the valence-band top, and states are counted down to −12 eV, or −17 for Gd 5d and S 3p. A shell may have gaps between its marks, so its centre is a mean and needn't be a level. Weight in a distant band can pull a mark far out, and the centre too.", "The shares of the highest filled and the lowest empty state are means over any states that are degenerate with them. Those within 0.3 eV can differ, since a flatter band nearby can outweigh that state.", "The rest of the states lies in shells that aren't named, such as most elements' outer s, or in no orbital, as between the atoms. Most metals' empty p shells aren't projected on, so their neighbours' counts and shares take in part of that weight.", "The empty d shell of Sr is projected on for the shares, and not for the counts.", "The d shells of Sr and Gd are wide enough to take in part of the neighbours' states, so their weight in the filled states can be too high.", "These states are calculated without spin–orbit coupling, which would split Gd 4f.", "The remaining notes are on the crystal's structure and ground state.", "The gap in r²SCAN is typically 20 to 30% too narrow, by our tests.", "r²SCAN can choose the wrong magnetic order, or give one to a crystal that really has none."], "values": {"filled_shells": {"Ag 4d": {"electrons_per_atom": 9.8, "centre_eV": -3.48, "lower_mark_eV": -4.6, "upper_mark_eV": -1.6}, "Gd 5d": {"electrons_per_atom": 1.8, "centre_eV": null, "lower_mark_eV": null, "upper_mark_eV": -1.8}, "Gd 4f": {"electrons_per_atom": 7.1, "centre_eV": -4.9, "lower_mark_eV": -5.0, "upper_mark_eV": -4.8}, "S 3p": {"electrons_per_atom": 5.0, "centre_eV": -2.61, "lower_mark_eV": -4.4, "upper_mark_eV": -1.0}}, "shares_within_0.3_eV_of_the_valence_band_top_percent": {"S 3p": 62, "Ag 4d": 29, "Gd 5d": 4, "Sr 4d": 2, "Gd 4f": 1, "the rest": 3}, "shares_within_0.3_eV_of_the_conduction_band_bottom_percent": {"Gd 5d": 55, "Sr 4d": 28, "S 3p": 7, "Gd 4f": 2, "Ag 4d": 1, "the rest": 8}, "shares_of_the_highest_filled_state_percent": {"S 3p": 63, "Ag 4d": 30, "Gd 5d": 3, "Sr 4d": 2, "Gd 4f": 1, "the rest": 1}, "shares_of_the_lowest_empty_state_percent": {"Gd 5d": 55, "Sr 4d": 32, "S 3p": 4, "Ag 4d": 1, "Gd 4f": 1, "the rest": 8}}, "structure": {"cell": {"a": 17.426, "b": 3.998, "c": 8.376, "beta": 103.72}, "sites": [["Ag", "4i", 0.021, 0, 0.7112], ["Sr", "4i", 0.3673, 0, 0.9294], ["Gd", "4i", 0.3356, 0, 0.4124], ["S", "2a", 0, 0, 0], ["S", "2d", 0, 0.5, 0.5], ["S", "4i", 0.172, 0, 0.3599], ["S", "4i", 0.1797, 0, 0.8221]], "relaxed_in": "r²SCAN", "starting_structure": "a calculated one from the Open Quantum Materials Database"}, "ground_state": {"method": "r²SCAN", "program": "our DFT code", "energy_above_hull_meV_per_atom": 0, "magnetic_order": "antiferromagnetic"}, "notes_on_the_results": {"notes": ["Part of Gd 5d lies far down, among the s bands, which pull its lower mark down to −12.4 eV, and can pull its centre too, which comes out at −4.11 eV, so neither is given as a value."]}, "run_times": {"this_property": ["Our DFT code, r²SCAN single point with density of states, 2 runs (12 atoms, 147 k-points, 1,372-point k-mesh for the density of states, spin-polarised): 3.0 to 6.7 min each on 16 vCPUs.", "Of these, the runs added for the analysis of the shells (methods run: r²SCAN) used 1.8 vCPU-hours.", "Of these, the runs added for the analysis of the band edges (methods run: r²SCAN) used 48 vCPU-minutes.", "A calculation may also rest on runs that weren't added for it."]}}